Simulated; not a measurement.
{"formula": "Mn3Au5", "space_group": "P4/mmm", "property": "Bader charges", "method": {"name": "r²SCAN, with Bader's analysis of the density", "program": "our DFT code", "known_error": "In our tests on over 100 crystals, our DFT code's and VASP's mean charges of an element differed by 0.01 e in the median, and by about 0.3 e at most, in perchlorates, where our DFT code's match a calculation with all the electrons."}, "notes": ["Sites are numbered by element in the order of the structure's list, and are given only where an element's atoms differ by 0.05 e or more.", "A Bader charge is not an oxidation state: in a salt it's usually smaller, and in an alloy it also counts how the atoms share the space.", "Our own script averages the atoms' charges, and gives any maximum of the density on a bond between two like atoms of a non-metal or metalloid to those atoms.", "Electrons between the atoms, as in an electride, count as an atom's unless the density has a maximum there.", "The values leave out spin–orbit coupling.", "The remaining notes are on the crystal's structure and ground state.", "r²SCAN can give a metal moments that are too large, or that the real one lacks, and can choose the wrong order.", "r²SCAN's large moments on Mn made several metals' volumes over 5% too large in our tests."], "values": {"mean_charges_e": {"Mn": 1.02, "Au": -0.61}, "charges_of_unlike_sites_e": {"Mn1": 1.05, "Mn2": 1.0, "Au1": -0.88, "Au2": -0.55, "Au3": -0.53}, "mean_basin_volumes_Å3": {"Mn": 11.1, "Au": 20.0}}, "structure": {"cell": {"a": 3.379, "c": 11.681}, "sites": [["Mn", "1a", 0, 0, 0], ["Mn", "2h", 0.5, 0.5, 0.3726], ["Au", "1b", 0, 0, 0.5], ["Au", "2g", 0, 0, 0.2562], ["Au", "2h", 0.5, 0.5, 0.1204]], "relaxed_in": "r²SCAN", "starting_structure": "a calculated one from the Alexandria database"}, "ground_state": {"method": "r²SCAN", "program": "our DFT code", "energy_above_hull_meV_per_atom": 2, "magnetic_order": "antiferromagnetic"}, "run_times": {"this_property": ["Our DFT code, r²SCAN single point with Bader charges (16 atoms, 484 k-points, spin-polarised): 42 s on 16 vCPUs (AMD EPYC)."]}}